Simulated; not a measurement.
{"formula": "SrZnGaGe2", "space_group": "I-4m2", "property": "orbital make-up of the electronic states", "method": {"name": "r²SCAN, with Löwdin's projections of the states", "program": "our DFT code", "known_error": "In our tests on 61 crystals, our DFT code and VASP agreed within 0.05 eV on a centre and 1 point on a share nine times in ten, but another choice of orbitals often changes a share by 10 to 60% of itself, and typically moves a centre by 0.1 eV, or by 0.3 for an early metal's d and 0.7 for a metal's p."}, "notes": ["Our DFT code projects the states on free atoms' orbitals, made orthogonal by Löwdin's method, and our own script averages over energy, so counts and shares are approximate.", "A shell's centre is the mean energy of the middle 80% of its filled states, over all its element's atoms, and its marks are the means around their 10% and 90% points. Its count includes its share of the bonds, so a formally empty shell has one too.", "In our tests against measurement (in arXiv:1505.05245 and arXiv:2007.11150), r²SCAN put the d states of Zn and Cd 1.6 to 3.2 eV too high.", "Energies are from the Fermi level, and states are counted down to −17 eV. A shell may have gaps between its marks, so its centre is a mean and needn't be a level. Weight in a distant band can pull a mark far out, and the centre too.", "Densities of states are of both spins, and are converged to about 5%, except beside narrow peaks and in dips. Those at the Fermi level are averaged over about 0.1 eV, so beside a steep edge they take in its tail.", "The rest of the states lies in shells that aren't named, such as most elements' outer s, or in no orbital, as between the atoms. Most metals' empty p shells aren't projected on, so their neighbours' counts and shares take in part of that weight.", "The empty d shell of Sr is projected on for the shares, and not for the counts.", "The d shell of Sr is wide enough to take in part of the neighbours' states, so its weight at the Fermi level can be too high."], "structure": {"cell": {"a": 4.591, "c": 10.081}, "sites": [["Sr", "2a", 0, 0, 0], ["Zn", "2c", 0, 0.5, 0.25], ["Ga", "2d", 0, 0.5, 0.75], ["Ge", "4e", 0, 0, 0.3738]], "relaxed_in": "r²SCAN", "starting_structure": "a calculated one from the Alexandria database"}, "values": {"filled_shells": {"Zn 3d": {"electrons_per_atom": 10.0, "centre_eV": -7.94, "lower_mark_eV": -8.2, "upper_mark_eV": -7.6}, "Ga 4s": {"electrons_per_atom": 1.3, "centre_eV": -6.59, "lower_mark_eV": -11.0, "upper_mark_eV": -1.3}, "Ga 4p": {"electrons_per_atom": 2.2, "centre_eV": -4.49, "lower_mark_eV": -10.2, "upper_mark_eV": -0.9}, "Ge 4s": {"electrons_per_atom": 1.5, "centre_eV": -9.14, "lower_mark_eV": -11.3, "upper_mark_eV": -3.6}, "Ge 4p": {"electrons_per_atom": 3.3, "centre_eV": -3.57, "lower_mark_eV": -7.6, "upper_mark_eV": -1.2}}, "states_at_the_fermi_level_per_eV_per_atom": 0.24, "mean_states_per_eV_per_atom_in_ranges_from_the_fermi_level": {"−1.5 to 0 eV": 0.24, "−0.3 to 0 eV": 0.22, "0 to 0.3 eV": 0.29, "0 to 1.5 eV": 0.41}, "shares_at_the_fermi_level_percent": {"Ge 4p": 30, "Ga 4p": 21, "Sr 4d": 15, "Ge 4s": 12, "Ga 4s": 7, "Zn 3d": 1, "the rest": 15}, "states_at_the_fermi_level_per_eV_per_atom_of_its_element": {"Sr 4d": 0.18, "Zn 3d": 0.009, "Ga 4s": 0.089, "Ga 4p": 0.26, "Ge 4s": 0.071, "Ge 4p": 0.18}}, "ground_state": {"method": "r²SCAN", "program": "our DFT code", "energy_above_hull_meV_per_atom": 74, "magnetic_order": "none"}, "notes_on_the_results": {"notes": ["Within 1.5 eV of the Fermi level the density of states, per eV and atom and averaged over about 0.1 eV, is highest (0.48) at +0.55 eV. Within 1.5 eV of the Fermi level it is lowest (0.22) at −0.20 eV."]}, "run_times": {"this_property": ["Our DFT code, r²SCAN single point with density of states, 2 runs (5 atoms, 9×9×9 k-mesh, 16×16×16 k-mesh for the density of states): 44 to 47 s each on 4 vCPUs (AMD EPYC).", "Of these, the runs added for the analysis of the shells (methods run: r²SCAN) used 2.9 vCPU-minutes.", "Of these, the runs added for the analysis of the Fermi level (methods run: r²SCAN) used 3.1 vCPU-minutes.", "A calculation may also rest on runs that weren't added for it."]}}